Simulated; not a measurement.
{"material": "amorphous Al₂Mg₂O₅ on Si", "family": "amorphous insulators on silicon, germanium and other cubic channels", "design": {"channel": "Si", "host": "Al", "guest": "Mg", "share": 0.5, "nitrogen": 0}, "what": "one periodic stack of amorphous Al₂Mg₂O₅ and Si(001), with two interfaces", "formula": "Al32Mg32O96Si88", "method": "A stack is periodic, with two abrupt interfaces on Si(001), and has no native oxide, interlayer, hydrogen or fixed charge. The insulator has just enough extra anions to take the electrons of the faces' cut bonds. The insulator was melted and quenched between the faces by the learned potential PET-MAD, with every mass set to 25 u, under restraints that keep the channel whole, its back bonds free of anions, the anions apart and the film unpolarised. Then r²SCAN relaxed it for up to about eight steps at one k-point, with the channel's inner planes held, and lined up the two sides by the potentials at their atoms. The insulator's edges are medians over 6 cells of the glass alone, which PET-MAD quenched and r²SCAN relaxed. They are from PBE0 with 1/ε∞ of exact exchange, in one snapshot of PET-MAD's zero-point and 300 K vibrations. The channel's edges are HSE06's at r²SCAN's lattice, with the valence edge raised as spin–orbit coupling raises r²SCAN's. The code is our DFT code, but for the channel's lattice and spin–orbit shift and the glass's ε∞, which are VASP's.", "check_against_measurements": {"summary": "This method failed its check, against internal photoemission from one group on 12 channels and photoemission from seven groups on silicon. Between channels, a change in the insulator's conduction edge over the channel's valence edge was 0.68 eV off (root mean square), where 0.5 was allowed and predicting no change gives 0.70. A change of insulator was 0.69 eV off for electrons, against 0.64, and 0.87 for holes, against 0.92. Without silica, both were about twice as far off as predicting no change. Against internal photoemission, the conduction edges of insulators other than silica lay 0.5 eV too low on silicon, on average, and 0.5 eV too high on germanium. Barriers for holes were 0.7 eV too high on average, and Al₂O₃'s and HfO₂'s on silicon 0.9 to 2.3 eV too high. Nine of the alloy channels weren't compared, SiGe among them. The channel's gap, which the barrier for electrons subtracts, is unchecked, as are the density, the permittivity and the bonds.", "properties": {}}, "caveats": ["The potential feels no long-range field, and it sets where the ions near the interface end up, and so the interface's dipole. Melting eight pairs again in r²SCAN moved their mean barriers by up to 0.7 eV, and the standard errors leave that out.", "A stack has a gap if r²SCAN gives it over 0.3 eV at its one k-point. The others are averaged in, and the mean is unsound if they are the majority.", "By our own rule, a cell is partly crystallised if its cations' strongest Bragg peak is over half a perfect crystal's. Glassy ones have 0.15 to 0.4 of it, and some lie between.", "The hybrid's gaps of these glasses can miss those of real films by about 2 eV either way. Silica's is 9.9 eV against a measured 8.9 (Afanas'ev and Stesmans, 2000)."], "against_photoemission": "This very pair wasn't compared. In the check's Al₂O₃ on Si, the insulator's conduction edge over the channel's valence edge is 1.37 eV below the median of 4 series of measurements (whose values span 0.6 eV), and the barrier for holes is 1.87 eV above the median of 6 series of measurements (whose values span 1.0 eV). In the check's Al₂Hf₂O₇ on Si, the insulator's conduction edge over the channel's valence edge is 0.76 eV below one group's measured value, and the barrier for holes is 1.77 eV above one group's measured value. In the check's AlLaO₃ on Si, the insulator's conduction edge over the channel's valence edge is within 0.1 eV of one group's measured value, and the barrier for holes is 0.36 eV above what follows from that group's gap of the insulator. In the check's MgO on Si, the insulator's conduction edge over the channel's valence edge is 0.80 eV below one group's measured value, and the barrier for holes is 0.31 eV above what follows from that group's gap of the insulator. This design may miss by another amount.", "this_stack": {"electron_barrier_ev": 0.826, "hole_barrier_ev": 4.647, "r2scan_gap_at_one_k_point_ev": 1.039}, "mean_of_all_stacks": {"electron_barrier_ev": 1.534, "hole_barrier_ev": 3.94, "percent_with_a_gap": 100.0}, "partly_crystallised": false, "strongest_bragg_peak_of_the_cations": 0.158, "mean_atom_of_the_channel_faces": {"bonds_to_insulator_anions": 2.062, "bonds_to_insulator_cations": 0.188, "bonds_along_the_face": 0.0, "share_with_under_four_bonds": 0.0}, "largest_force_left_ev_angstrom": 0.03, "quench_ps": 13.8, "structure_from_learned_potential": {"lattice_angstrom": [[10.88, 0.0, 0.0], [0.0, 10.88, 0.0], [0.0, 0.0, 31.441]], "sites_fractional": [["Si", 0.0349, 0.006, 0.4356], ["Si", 0.2146, 0.2428, 0.4379], ["Si", 0.0244, 0.5419, 0.4278], ["Si", 0.2444, 0.7379, 0.4304], ["Si", 0.5145, 0.021, 0.432], ["Si", 0.7307, 0.2321, 0.4345], ["Si", 0.5223, 0.5183, 0.4327], ["Si", 0.7269, 0.7352, 0.4337], ["Si", 0.1218, 0.3816, 0.3897], ["Si", 0.3694, 0.1373, 0.3935], ["Si", 0.1375, 0.8793, 0.3872], ["Si", 0.38, 0.6218, 0.3894], ["Si", 0.6303, 0.3763, 0.39], ["Si", 0.8774, 0.1159, 0.395], ["Si", 0.6216, 0.8762, 0.3899], ["Si", 0.8724, 0.6378, 0.3881], ["Si", 0.9957, 0.2488, 0.3484], ["Si", 0.2577, 0.0082, 0.346], ["Si", 0.0028, 0.7572, 0.3455], ["Si", 0.2519, 0.4987, 0.3461], ["Si", 0.4992, 0.2533, 0.3475], ["Si", 0.7521, 0.9997, 0.3476], ["Si", 0.4989, 0.7518, 0.346], ["Si", 0.7538, 0.5022, 0.3463], ["Si", 0.125, 0.125, 0.3028], ["Si", 0.375, 0.375, 0.3028], ["Si", 0.125, 0.625, 0.3028], ["Si", 0.375, 0.875, 0.3028], ["Si", 0.625, 0.125, 0.3028], ["Si", 0.875, 0.375, 0.3028], ["Si", 0.625, 0.625, 0.3028], ["Si", 0.875, 0.875, 0.3028], ["Si", 0.0, 0.0, 0.2595], ["Si", 0.25, 0.25, 0.2595], ["Si", 0.0, 0.5, 0.2595], ["Si", 0.25, 0.75, 0.2595], ["Si", 0.5, 0.0, 0.2595], ["Si", 0.75, 0.25, 0.2595], ["Si", 0.5, 0.5, 0.2595], ["Si", 0.75, 0.75, 0.2595], ["Si", 0.125, 0.375, 0.2163], ["Si", 0.375, 0.125, 0.2163], ["Si", 0.125, 0.875, 0.2163], ["Si", 0.375, 0.625, 0.2163], ["Si", 0.625, 0.375, 0.2163], ["Si", 0.875, 0.125, 0.2163], ["Si", 0.625, 0.875, 0.2163], ["Si", 0.875, 0.625, 0.2163], ["Si", 0.0, 0.25, 0.173], ["Si", 0.25, 0.0, 0.173], ["Si", 0.0, 0.75, 0.173], ["Si", 0.25, 0.5, 0.173], ["Si", 0.5, 0.25, 0.173], ["Si", 0.75, 0.0, 0.173], ["Si", 0.5, 0.75, 0.173], ["Si", 0.75, 0.5, 0.173], ["Si", 0.125, 0.125, 0.1298], ["Si", 0.375, 0.375, 0.1298], ["Si", 0.125, 0.625, 0.1298], ["Si", 0.375, 0.875, 0.1298], ["Si", 0.625, 0.125, 0.1298], ["Si", 0.875, 0.375, 0.1298], ["Si", 0.625, 0.625, 0.1298], ["Si", 0.875, 0.875, 0.1298], ["Si", 0.0062, 0.9933, 0.086], ["Si", 0.2548, 0.2496, 0.0846], ["Si", 0.0075, 0.4934, 0.0872], ["Si", 0.2572, 0.7435, 0.0844], ["Si", 0.507, 0.9949, 0.087], ["Si", 0.7477, 0.253, 0.0856], ["Si", 0.4988, 0.5036, 0.0839], ["Si", 0.7555, 0.7461, 0.0848], ["Si", 0.1327, 0.3774, 0.0396], ["Si", 0.3855, 0.1222, 0.0441], ["Si", 0.1378, 0.875, 0.041], ["Si", 0.3697, 0.6138, 0.0371], ["Si", 0.6282, 0.3847, 0.0387], ["Si", 0.8747, 0.1175, 0.0462], ["Si", 0.6295, 0.8702, 0.0413], ["Si", 0.8923, 0.6209, 0.044], ["Si", 0.9854, 0.2537, 0.0057], ["Si", 0.2884, 0.9791, 0.9991], ["Si", 0.0262, 0.735, 0.9998], ["Si", 0.1773, 0.4996, 0.9766], ["Si", 0.5235, 0.2278, 0.9997], ["Si", 0.7359, 0.021, 0.9999], ["Si", 0.4849, 0.7617, 0.998], ["Si", 0.7892, 0.4863, 0.9973], ["O", 0.7744, 0.5259, 0.5262], ["O", 0.3679, 0.0258, 0.8633], ["O", 0.9784, 0.26, 0.7276], ["Al", 0.1127, 0.9881, 0.6855], ["O", 0.1238, 0.6504, 0.4445], ["Al", 0.8019, 0.3644, 0.5279], ["O", 0.8602, 0.5621, 0.8693], ["O", 0.2333, 0.305, 0.4843], ["O", 0.3876, 0.8736, 0.984], ["Al", 0.33, 0.8794, 0.8446], ["Al", 0.476, 0.6617, 0.5875], ["O", 0.8462, 0.3282, 0.6595], ["O", 0.291, 0.4806, 0.9397], ["Al", 0.8974, 0.8331, 0.6997], ["O", 0.0363, 0.6543, 0.5427], ["Al", 0.4694, 0.2296, 0.8068], ["O", 0.9603, 0.43, 0.7901], ["O", 0.3985, 0.9617, 0.5753], ["O", 0.1304, 0.8801, 0.5629], ["Mg", 0.4613, 0.678, 0.8314], ["O", 0.5985, 0.3537, 0.6523], ["O", 0.7776, 0.9894, 0.9504], ["O", 0.5432, 0.1372, 0.6133], ["Mg", 0.4157, 0.844, 0.5163], ["O", 0.4513, 0.8561, 0.8076], ["O", 0.5959, 0.4633, 0.8988], ["O", 0.3403, 0.7423, 0.8725], ["O", 0.2534, 0.0492, 0.9546], ["Mg", 0.0985, 0.2817, 0.5295], ["Al", 0.6387, 0.1734, 0.7343], ["Mg", 0.5559, 0.9913, 0.8343], ["Mg", 0.3624, 0.3949, 0.5208], ["O", 0.773, 0.7941, 0.4769], ["Mg", 0.364, 0.1533, 0.5873], ["O", 0.7457, 0.2491, 0.9114], ["Al", 0.3714, 0.45, 0.7636], ["Al", 0.1423, 0.1312, 0.9284], ["O", 0.1826, 0.9111, 0.8229], ["O", 0.2263, 0.9598, 0.7259], ["O", 0.0926, 0.6527, 0.789], ["O", 0.6974, 0.8949, 0.8038], ["O", 0.6562, 0.8984, 0.6179], ["Al", 0.3107, 0.8491, 0.6952], ["O", 0.7139, 0.2779, 0.5637], ["O", 0.5651, 0.1129, 0.7817], ["Mg", 0.0979, 0.2967, 0.7743], ["Mg", 0.7014, 0.1913, 0.6422], ["O", 0.0239, 0.1975, 0.9587], ["O", 0.7484, 0.7483, 0.8922], ["O", 0.2826, 0.7854, 0.4783], ["O", 0.6307, 0.6197, 0.8356], ["Mg", 0.6528, 0.8528, 0.9281], ["Mg", 0.5665, 0.8331, 0.7612], ["O", 0.0627, 0.1661, 0.8123], ["Mg", 0.2045, 0.669, 0.902], ["Al", 0.2059, 0.5542, 0.8091], ["O", 0.9771, 0.9587, 0.7233], ["Mg", 0.9994, 0.767, 0.5946], ["Al", 0.7005, 0.589, 0.8897], ["Mg", 0.0018, 0.1904, 0.6119], ["O", 0.7562, 0.5579, 0.6858], ["O", 0.4728, 0.9819, 0.4801], ["O", 0.4634, 0.8886, 0.7088], ["Al", 0.453, 0.3152, 0.6767], ["O", 0.823, 0.0922, 0.6107], ["O", 0.1354, 0.6472, 0.9728], ["O", 0.476, 0.4764, 0.4794], ["O", 0.5566, 0.747, 0.5433], ["Al", 0.9776, 0.5762, 0.7588], ["O", 0.6598, 0.028, 0.5429], ["Al", 0.8237, 0.9954, 0.8075], ["Al", 0.9042, 0.1124, 0.7146], ["O", 0.0876, 0.3458, 0.6403], ["Mg", 0.4701, 0.4472, 0.9429], ["Mg", 0.3895, 0.0642, 0.7429], ["O", 0.3272, 0.1746, 0.7886], ["O", 0.2276, 0.9098, 0.6482], ["O", 0.061, 0.7665, 0.8886], ["Al", 0.1831, 0.3978, 0.9006], ["Mg", 0.8396, 0.2958, 0.7728], ["Mg", 0.9995, 0.9807, 0.5369], ["Mg", 0.5451, 0.1377, 0.5079], ["O", 0.3586, 0.2992, 0.6311], ["O", 0.1187, 0.1282, 0.4478], ["O", 0.4483, 0.2481, 0.5418], ["Al", 0.2152, 0.334, 0.6084], ["O", 0.7691, 0.2832, 0.4808], ["Mg", 0.225, 0.1115, 0.8349], ["Mg", 0.6387, 0.4868, 0.7922], ["O", 0.2669, 0.6935, 0.6986], ["O", 0.5033, 0.5117, 0.5676], ["O", 0.9572, 0.388, 0.5443], ["Mg", 0.4392, 0.6139, 0.6954], ["Al", 0.6488, 0.3254, 0.8749], ["O", 0.0642, 0.0473, 0.8865], ["Al", 0.0553, 0.8972, 0.8589], ["Al", 0.7403, 0.0881, 0.9066], ["Al", 0.1129, 0.6394, 0.685], ["O", 0.8773, 0.3575, 0.992], ["O", 0.322, 0.7222, 0.577], ["O", 0.219, 0.4182, 0.777], ["O", 0.8672, 0.875, 0.5643], ["Al", 0.9405, 0.5391, 0.5232], ["O", 0.8279, 0.1146, 0.7694], ["O", 0.494, 0.3794, 0.7893], ["O", 0.9177, 0.8526, 0.6454], ["O", 0.9308, 0.7851, 0.9663], ["O", 0.5563, 0.7197, 0.9552], ["O", 0.8319, 0.0802, 0.8575], ["O", 0.9408, 0.1449, 0.5421], ["Al", 0.7248, 0.654, 0.7266], ["O", 0.0751, 0.4387, 0.9413], ["O", 0.7454, 0.3662, 0.8282], ["O", 0.2177, 0.2411, 0.8946], ["O", 0.0975, 0.6543, 0.6306], ["O", 0.7395, 0.8096, 0.7093], ["O", 0.6154, 0.1339, 0.4477], ["O", 0.9418, 0.8839, 0.8169], ["Mg", 0.7151, 0.8432, 0.5308], ["O", 0.5706, 0.6519, 0.7419], ["Al", 0.7854, 0.133, 0.5578], ["Al", 0.9903, 0.3647, 0.683], ["O", 0.0075, 0.7278, 0.7181], ["Al", 0.5591, 0.9974, 0.5894], ["O", 0.4689, 0.2669, 0.9528], ["O", 0.9669, 0.4946, 0.4711], ["O", 0.6986, 0.3347, 0.7358], ["Al", 0.9754, 0.1634, 0.8576], ["O", 0.4889, 0.1859, 0.7081], ["Mg", 0.7784, 0.7365, 0.8267], ["Mg", 0.0832, 0.8373, 0.7731], ["O", 0.1771, 0.1933, 0.581], ["O", 0.2287, 0.434, 0.5646], ["O", 0.744, 0.108, 0.696], ["O", 0.6279, 0.1236, 0.9892], ["O", 0.6023, 0.0093, 0.8953], ["O", 0.0233, 0.9249, 0.4791], ["O", 0.625, 0.6256, 0.4482], ["Mg", 0.4449, 0.1297, 0.9068], ["Mg", 0.5456, 0.3385, 0.588], ["O", 0.8214, 0.6273, 0.7707], ["O", 0.3569, 0.5929, 0.7915], ["O", 0.79, 0.5277, 0.9467], ["Al", 0.8952, 0.4321, 0.8414], ["Al", 0.8142, 0.9319, 0.6137], ["Mg", 0.8986, 0.3631, 0.9298], ["Mg", 0.6014, 0.5752, 0.5169], ["Mg", 0.5929, 0.8231, 0.6686], ["Al", 0.2652, 0.87, 0.5937], ["O", 0.4032, 0.4423, 0.7082], ["O", 0.022, 0.1038, 0.6661], ["O", 0.9666, 0.3193, 0.8734], ["O", 0.4976, 0.6914, 0.6422], ["Al", 0.7235, 0.4056, 0.6838], ["O", 0.0385, 0.5045, 0.7089], ["Mg", 0.9125, 0.6971, 0.9144], ["O", 0.185, 0.5144, 0.8627], ["Mg", 0.182, 0.5976, 0.5798], ["Mg", 0.1129, 0.7778, 0.5039], ["O", 0.5242, 0.2322, 0.8596]]}, "structure_after_r2scan": {"lattice_angstrom": [[10.88, 0.0, 0.0], [0.0, 10.88, 0.0], [0.0, 0.0, 31.441]], "sites_fractional": [["Si", 0.0316, 0.0032, 0.4357], ["Si", 0.2105, 0.2383, 0.4381], ["Si", 0.0199, 0.5371, 0.4277], ["Si", 0.2398, 0.7339, 0.4307], ["Si", 0.5098, 0.0167, 0.4318], ["Si", 0.7264, 0.2278, 0.4355], ["Si", 0.5187, 0.516, 0.4335], ["Si", 0.7236, 0.7317, 0.434], ["Si", 0.1201, 0.3784, 0.39], ["Si", 0.3659, 0.1341, 0.3939], ["Si", 0.1352, 0.8774, 0.3875], ["Si", 0.3775, 0.6194, 0.3898], ["Si", 0.6286, 0.3743, 0.3911], ["Si", 0.8747, 0.114, 0.3958], ["Si", 0.6194, 0.8733, 0.3902], ["Si", 0.8697, 0.6353, 0.3884], ["Si", 0.994, 0.2465, 0.3484], ["Si", 0.2554, 0.0059, 0.3458], ["Si", 0.0007, 0.7549, 0.3456], ["Si", 0.25, 0.4968, 0.346], ["Si", 0.4977, 0.2515, 0.3478], ["Si", 0.7502, 0.9982, 0.3477], ["Si", 0.497, 0.7495, 0.346], ["Si", 0.7516, 0.5001, 0.3463], ["Si", 0.125, 0.125, 0.3028], ["Si", 0.375, 0.375, 0.3028], ["Si", 0.125, 0.625, 0.3028], ["Si", 0.375, 0.875, 0.3028], ["Si", 0.625, 0.125, 0.3028], ["Si", 0.875, 0.375, 0.3028], ["Si", 0.625, 0.625, 0.3028], ["Si", 0.875, 0.875, 0.3028], ["Si", 0.0, 0.0, 0.2595], ["Si", 0.25, 0.25, 0.2595], ["Si", 0.0, 0.5, 0.2595], ["Si", 0.25, 0.75, 0.2595], ["Si", 0.5, 0.0, 0.2595], ["Si", 0.75, 0.25, 0.2595], ["Si", 0.5, 0.5, 0.2595], ["Si", 0.75, 0.75, 0.2595], ["Si", 0.125, 0.375, 0.2163], ["Si", 0.375, 0.125, 0.2163], ["Si", 0.125, 0.875, 0.2163], ["Si", 0.375, 0.625, 0.2163], ["Si", 0.625, 0.375, 0.2163], ["Si", 0.875, 0.125, 0.2163], ["Si", 0.625, 0.875, 0.2163], ["Si", 0.875, 0.625, 0.2163], ["Si", 0.0, 0.25, 0.173], ["Si", 0.25, 0.0, 0.173], ["Si", 0.0, 0.75, 0.173], ["Si", 0.25, 0.5, 0.173], ["Si", 0.5, 0.25, 0.173], ["Si", 0.75, 0.0, 0.173], ["Si", 0.5, 0.75, 0.173], ["Si", 0.75, 0.5, 0.173], ["Si", 0.125, 0.125, 0.1298], ["Si", 0.375, 0.375, 0.1298], ["Si", 0.125, 0.625, 0.1298], ["Si", 0.375, 0.875, 0.1298], ["Si", 0.625, 0.125, 0.1298], ["Si", 0.875, 0.375, 0.1298], ["Si", 0.625, 0.625, 0.1298], ["Si", 0.875, 0.875, 0.1298], ["Si", 0.0039, 0.9949, 0.0861], ["Si", 0.2506, 0.252, 0.0843], ["Si", 0.0056, 0.4941, 0.0873], ["Si", 0.2554, 0.7441, 0.0844], ["Si", 0.505, 0.9958, 0.087], ["Si", 0.7455, 0.2527, 0.0864], ["Si", 0.496, 0.5056, 0.085], ["Si", 0.7513, 0.7485, 0.0858], ["Si", 0.1247, 0.3761, 0.0383], ["Si", 0.3771, 0.1194, 0.0449], ["Si", 0.1289, 0.8718, 0.0411], ["Si", 0.3658, 0.6105, 0.0377], ["Si", 0.618, 0.3789, 0.041], ["Si", 0.8689, 0.1168, 0.0466], ["Si", 0.6252, 0.8692, 0.041], ["Si", 0.8809, 0.618, 0.0463], ["Si", 0.9743, 0.2536, 0.0053], ["Si", 0.2815, 0.9745, 0.0002], ["Si", 0.0086, 0.7325, 0.0017], ["Si", 0.1559, 0.494, 0.9744], ["Si", 0.513, 0.2247, 0.0007], ["Si", 0.7287, 0.0226, 0.0008], ["Si", 0.4803, 0.7587, 0.999], ["Si", 0.7742, 0.4813, 0.0017], ["O", 0.768, 0.5188, 0.5276], ["O", 0.3537, 0.0123, 0.8644], ["O", 0.9624, 0.2504, 0.7276], ["Al", 0.0978, 0.9778, 0.6857], ["O", 0.1189, 0.6461, 0.4454], ["Al", 0.7943, 0.358, 0.5298], ["O", 0.8394, 0.5265, 0.8791], ["O", 0.2268, 0.3013, 0.4848], ["O", 0.3812, 0.8699, 0.9857], ["Al", 0.3137, 0.8652, 0.846], ["Al", 0.4682, 0.6571, 0.5885], ["O", 0.8323, 0.32, 0.6597], ["O", 0.2716, 0.495, 0.9404], ["Al", 0.8819, 0.8233, 0.6997], ["O", 0.0282, 0.6473, 0.5427], ["Al", 0.4537, 0.2187, 0.8069], ["O", 0.9423, 0.4209, 0.7906], ["O", 0.3881, 0.9559, 0.5756], ["O", 0.1196, 0.872, 0.564], ["Mg", 0.4453, 0.6649, 0.8325], ["O", 0.5855, 0.3456, 0.6528], ["O", 0.7711, 0.9919, 0.9511], ["O", 0.5331, 0.1315, 0.6134], ["Mg", 0.409, 0.8402, 0.5157], ["O", 0.4364, 0.8431, 0.8094], ["O", 0.5743, 0.4554, 0.9001], ["O", 0.322, 0.7262, 0.8726], ["O", 0.2487, 0.0432, 0.9547], ["Mg", 0.0853, 0.2655, 0.5271], ["Al", 0.6213, 0.1637, 0.7335], ["Mg", 0.5382, 0.9808, 0.8362], ["Mg", 0.3541, 0.3901, 0.5206], ["O", 0.7705, 0.7891, 0.4777], ["Mg", 0.3552, 0.1495, 0.5866], ["O", 0.7306, 0.2488, 0.9106], ["Al", 0.3557, 0.438, 0.7633], ["Al", 0.1286, 0.1163, 0.9296], ["O", 0.1661, 0.8992, 0.8246], ["O", 0.2089, 0.9475, 0.7268], ["O", 0.0767, 0.6429, 0.7887], ["O", 0.6807, 0.8887, 0.8053], ["O", 0.6439, 0.8935, 0.6187], ["Al", 0.2954, 0.8389, 0.6959], ["O", 0.7098, 0.2715, 0.5669], ["O", 0.5489, 0.1026, 0.7814], ["Mg", 0.0836, 0.2821, 0.7736], ["Mg", 0.6933, 0.1865, 0.641], ["O", 0.0174, 0.189, 0.9604], ["O", 0.7419, 0.7373, 0.8929], ["O", 0.2766, 0.7794, 0.4791], ["O", 0.6171, 0.6108, 0.8381], ["Mg", 0.6542, 0.8482, 0.9304], ["Mg", 0.5505, 0.824, 0.7627], ["O", 0.0487, 0.1553, 0.8135], ["Mg", 0.1915, 0.642, 0.9014], ["Al", 0.1879, 0.5408, 0.8078], ["O", 0.9618, 0.9486, 0.7234], ["Mg", 0.9876, 0.7579, 0.5945], ["Al", 0.6807, 0.5817, 0.8941], ["Mg", 0.9943, 0.1804, 0.6115], ["O", 0.7457, 0.5473, 0.689], ["O", 0.4683, 0.9777, 0.4803], ["O", 0.4477, 0.8788, 0.7107], ["Al", 0.44, 0.3064, 0.6763], ["O", 0.8147, 0.0834, 0.6107], ["O", 0.1104, 0.6396, 0.9758], ["O", 0.471, 0.4734, 0.4803], ["O", 0.5482, 0.7435, 0.5443], ["Al", 0.961, 0.5678, 0.7586], ["O", 0.6514, 0.0233, 0.5433], ["Al", 0.8085, 0.9881, 0.8085], ["Al", 0.8886, 0.1024, 0.7146], ["O", 0.076, 0.3353, 0.6404], ["Mg", 0.4404, 0.4379, 0.942], ["Mg", 0.3737, 0.055, 0.7429], ["O", 0.3114, 0.1622, 0.7892], ["O", 0.2159, 0.902, 0.6488], ["O", 0.0464, 0.7459, 0.8888], ["Al", 0.1188, 0.3714, 0.8925], ["Mg", 0.8228, 0.285, 0.7724], ["Mg", 0.9896, 0.97, 0.5366], ["Mg", 0.5397, 0.1354, 0.5074], ["O", 0.3443, 0.2903, 0.6316], ["O", 0.1132, 0.1254, 0.4506], ["O", 0.4424, 0.2443, 0.5417], ["Al", 0.2031, 0.3281, 0.6077], ["O", 0.7576, 0.2723, 0.4839], ["Mg", 0.2109, 0.0974, 0.8354], ["Mg", 0.6203, 0.4812, 0.7927], ["O", 0.2514, 0.6837, 0.6997], ["O", 0.4999, 0.5081, 0.5693], ["O", 0.9513, 0.3798, 0.5442], ["Mg", 0.4262, 0.6061, 0.6964], ["Al", 0.6275, 0.3197, 0.8748], ["O", 0.047, 0.0299, 0.8887], ["Al", 0.0392, 0.8796, 0.8606], ["Al", 0.7263, 0.087, 0.9073], ["Al", 0.0976, 0.6291, 0.6853], ["O", 0.8649, 0.356, 0.9908], ["O", 0.3137, 0.7163, 0.5788], ["O", 0.2022, 0.4061, 0.7751], ["O", 0.856, 0.867, 0.5645], ["Al", 0.9339, 0.5309, 0.523], ["O", 0.8146, 0.104, 0.7697], ["O", 0.4779, 0.3691, 0.79], ["O", 0.9037, 0.8432, 0.6457], ["O", 0.9135, 0.7834, 0.9678], ["O", 0.5492, 0.7198, 0.9551], ["O", 0.8182, 0.0753, 0.8583], ["O", 0.9331, 0.1351, 0.5423], ["Al", 0.7104, 0.6456, 0.7285], ["O", 0.0512, 0.4382, 0.9388], ["O", 0.7271, 0.3557, 0.828], ["O", 0.1911, 0.2267, 0.8933], ["O", 0.0847, 0.6454, 0.6309], ["O", 0.7242, 0.8002, 0.7105], ["O", 0.6105, 0.1292, 0.4476], ["O", 0.9246, 0.8741, 0.8186], ["Mg", 0.7053, 0.8394, 0.53], ["O", 0.5572, 0.6404, 0.7449], ["Al", 0.778, 0.1261, 0.5579], ["Al", 0.9768, 0.3547, 0.6826], ["O", 0.9904, 0.7169, 0.7183], ["Al", 0.5486, 0.9922, 0.5893], ["O", 0.4529, 0.2594, 0.954], ["O", 0.9618, 0.4884, 0.471], ["O", 0.6824, 0.3232, 0.7358], ["Al", 0.9649, 0.1494, 0.8593], ["O", 0.4713, 0.1766, 0.708], ["Mg", 0.7589, 0.7334, 0.828], ["Mg", 0.067, 0.8285, 0.7738], ["O", 0.1673, 0.1879, 0.5798], ["O", 0.2258, 0.4317, 0.5661], ["O", 0.7286, 0.0998, 0.6956], ["O", 0.6204, 0.124, 0.9893], ["O", 0.591, 0.0029, 0.8968], ["O", 0.0189, 0.9195, 0.4788], ["O", 0.6207, 0.6235, 0.4496], ["Mg", 0.4295, 0.1158, 0.909], ["Mg", 0.5381, 0.3342, 0.588], ["O", 0.8068, 0.6209, 0.7732], ["O", 0.3409, 0.5785, 0.7926], ["O", 0.7612, 0.5312, 0.9525], ["Al", 0.875, 0.42, 0.8412], ["Al", 0.8023, 0.9237, 0.6136], ["Mg", 0.8649, 0.3811, 0.9282], ["Mg", 0.5954, 0.5706, 0.5177], ["Mg", 0.5795, 0.8198, 0.6694], ["Al", 0.2553, 0.8638, 0.5939], ["O", 0.3914, 0.4335, 0.7083], ["O", 0.0096, 0.0952, 0.6666], ["O", 0.9611, 0.3114, 0.8739], ["O", 0.4869, 0.6855, 0.6438], ["Al", 0.7099, 0.3966, 0.6844], ["O", 0.0228, 0.4943, 0.7092], ["Mg", 0.9009, 0.6833, 0.918], ["O", 0.1584, 0.4942, 0.86], ["Mg", 0.1734, 0.5931, 0.5801], ["Mg", 0.1037, 0.7683, 0.5024], ["O", 0.506, 0.2214, 0.8602]]}, "definitions": "The barrier for holes is the channel's valence edge less the insulator's, and that for electrons is the insulator's conduction edge less the channel's. By our own rule, the glass's valence edge passes over one filled level for every 20 anions, which in oxides usually puts it 0.2 to 0.7 eV under the highest, and with nitrogen can put it further. Its conduction edge passes over up to as many empty levels that are spread over fewer than ten atoms.", "run_times": ["r²SCAN and HSE06 on the channel's crystal in our DFT code (8 atoms): 26 s on 16 vCPUs (Intel Xeon).", "melt, quench and vibrations of the glass with PET-MAD, 6 runs (126 atoms): 1,269 to 2,663 s each on 4 vCPUs (AMD EPYC, Intel Xeon).", "r²SCAN relaxation of the glass in our DFT code, 6 runs (126 atoms): 90 to 244 s each on 16 vCPUs (AMD EPYC, Intel Xeon).", "levels of the glass in our DFT code, once with HSE06 and twice with dielectric-dependent PBE0, 6 runs (126 atoms): 185 to 324 s each on 16 vCPUs (AMD EPYC).", "melt and quench of the insulator on the channel with PET-MAD, 10 runs (248 atoms): 1,133 to 1,748 s each on 16 vCPUs (AMD EPYC).", "r²SCAN relaxation of the stack in our DFT code, 10 runs (248 atoms): 90 to 216 s each on 16 vCPUs (AMD EPYC, Intel Xeon)."]}